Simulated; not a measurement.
{"formula": "Sc2FePd9", "space_group": "P4/mmm", "property": "orbital make-up of the electronic states", "method": {"name": "r²SCAN, with Löwdin's projections of the states", "program": "our DFT code", "known_error": "In our tests on 61 crystals, our DFT code and VASP agreed within 0.05 eV on a centre and 1 point on a share nine times in ten, but another choice of orbitals often changes a share by 10 to 60% of itself, and typically moves a centre by 0.1 eV, or by 0.3 for an early metal's d and 0.7 for a metal's p."}, "notes": ["Our DFT code projects the states on free atoms' orbitals, made orthogonal by Löwdin's method, and our own script averages over energy, so counts and shares are approximate.", "A shell's centre is the mean energy of the middle 80% of its filled states, over all its element's atoms, and its marks are the means around their 10% and 90% points. Its count includes its share of the bonds, so a formally empty shell has one too.", "Energies are from the Fermi level, and states are counted down to −12 eV, or −17 for Sc 3d. A shell may have gaps between its marks, so its centre is a mean and needn't be a level. Weight in a distant band can pull a mark far out, and the centre too.", "Densities of states are of both spins, and are converged to about 5%, except beside narrow peaks and in dips. Those at the Fermi level are averaged over about 0.1 eV, so beside a steep edge they take in its tail.", "The rest of the states lies in shells that aren't named, such as most elements' outer s, or in no orbital, as between the atoms. Most metals' empty p shells aren't projected on, so their neighbours' counts and shares take in part of that weight.", "The d shell of Sc is wide enough to take in part of the neighbours' states, so its weight in the filled states and at the Fermi level can be too high.", "The remaining notes are on the crystal's structure and ground state.", "r²SCAN puts the magnetic metals Cr, Fe and Co too low in energy beside many of their compounds, so one that has been made can seem unstable, most of all where that element is among its competing phases.", "r²SCAN can give a metal moments that are too large, or that the real one lacks, and can choose the wrong order."], "caution": "The crystal's structure or ground state is in some doubt; see the notes after the results.", "values": {"filled_shells": {"Sc 3d": {"electrons_per_atom": 1.7, "centre_eV": -2.58, "lower_mark_eV": -4.6, "upper_mark_eV": -0.4}, "Fe 3d": {"electrons_per_atom": 6.3, "centre_eV": -4.05, "lower_mark_eV": -5.4, "upper_mark_eV": -1.2}, "Pd 4d": {"electrons_per_atom": 9.3, "centre_eV": -2.78, "lower_mark_eV": -4.6, "upper_mark_eV": -0.9}}, "states_at_the_fermi_level_per_eV_per_atom": 0.62, "mean_states_per_eV_per_atom_in_ranges_from_the_fermi_level": {"−1.5 to 0 eV": 1.08, "−0.3 to 0 eV": 0.92, "0 to 0.3 eV": 0.4, "0 to 1.5 eV": 0.42}, "shares_at_the_fermi_level_percent": {"Pd 4d": 61, "Sc 3d": 11, "Fe 3d": 7, "the rest": 21}, "states_at_the_fermi_level_per_eV_per_atom_of_its_element": {"Sc 3d": 0.39, "Fe 3d": 0.52, "Pd 4d": 0.5}}, "structure": {"cell": {"a": 3.938, "c": 11.81}, "sites": [["Sc", "2g", 0, 0, 0.3302], ["Fe", "1a", 0, 0, 0], ["Pd", "1c", 0.5, 0.5, 0], ["Pd", "2e", 0, 0.5, 0.5], ["Pd", "2h", 0.5, 0.5, 0.3302], ["Pd", "4i", 0, 0.5, 0.159]], "relaxed_in": "r²SCAN", "starting_structure": "a calculated one from the Alexandria database"}, "ground_state": {"method": "r²SCAN", "program": "our DFT code", "energy_above_hull_meV_per_atom": 10, "magnetic_order": "ferromagnetic", "kind_of_order_is_decided_in_this_method": false}, "notes_on_the_results": {"notes": ["Within 1.5 eV of the Fermi level the density of states, per eV and atom and averaged over about 0.1 eV, is highest (1.99) at the lower end of that range. Within 1.5 eV of the Fermi level it is lowest (0.18) at the upper end of that range.", "The remaining notes are on the crystal's structure and ground state.", "The magnetic order is undecided, since the lowest states are too close to rank with confidence."]}, "run_times": {"this_property": ["Our DFT code, r²SCAN single point with density of states (12 atoms, 243 k-points, 1,734-point k-mesh for the density of states, spin-polarised): 39 s on 16 vCPUs (AMD EPYC)."]}}